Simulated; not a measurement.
{"material": "amorphous SiO₂/largely crystalline HfO₂ with an oxide layer of 75% Ce and 25% Ac", "family": "dipole layers between amorphous silica and largely crystalline hafnia", "design": {"dopant": "Ac", "codopant": "Ce", "share": 75}, "added_cations_1e14_per_cm2": {"Ac": 1.81, "Ce": 5.44}, "method": "Learned potentials made this structure. NEP89 quenched the two films, and PET-MAD relaxed them, and then, with every mass set to 25 u, melted the middle of the stack at 5000 K, held it at 3200 K for 4.5 ps, cooled it to 1400 K in 9 ps and then to 100 K, and relaxed it. r²SCAN at 500 eV (PAW, Γ point, dipole correction) then relaxed it for up to 12 steps, towards 0.12 eV/Å. Atoms tagged 0 stayed where the potentials put them, and those tagged 2 moved as one body. The undoped stacks' and crystalline oxides' values were calculated beforehand in the DFT code, with the same PAW files. A threshold shift is the vacuum step of a blank, which is the same stack with a layer of HfO₂, less this stack's.", "check_against_measurements": "This method missed its check: for six elements, differences between mean shifts were 0.32 V off, where 0.25 was allowed and predicting no change gives 0.44. That supports a large change's direction, and not its size. The other quantities are unchecked. No measured shift was compared for Ac. No measured shift was compared for Ce.", "limits": "There is no silicon channel, gate metal or fixed charge, and the layer was put at the interface by hand. The potentials have no explicit long-range electrostatics. PET-MAD's energies favour large dipoles more than r²SCAN's do, so it probably exaggerates differences between layers. The slab's free faces can set its gap. The melt's height is fixed by an assumed volume for each oxide, which the added thickness mostly repeats.", "note": "This is one small glass. Its step scatters from glass to glass by 0.6 to 1.2 V, depending on the layer, so only the mean of many is a prediction. A state's shares are as the DFT code divides it among the atoms, and another division would give other shares.", "zero_of_the_shifts": "The blank only adds HfO₂ to HfO₂, which should shift nothing, yet its vacuum step lies 0.26 ± 0.05 V from that of the stack with no layer, for an unknown cause. So the zero of these shifts is unsure by about that much, and those from the blank were mostly more negative than the measured ones.", "threshold_shift_of_all_cells_V": {"mean": -0.595, "standard_error": 0.069, "cells": 121, "mean_from_the_stack_with_no_layer": -0.328}, "r2SCAN": {"vacuum_step_hafnia_less_silica_eV": -1.571, "slab_gap_eV": 0.721, "highest_filled_state_shares": {"O": 0.92, "Si": 0.04, "Hf": 0.0, "Ce": 0.0, "Ac": 0.04}, "lowest_empty_state_shares": {"O": 0.04, "Si": 0.0, "Hf": 0.0, "Ce": 0.96, "Ac": 0.0}, "threshold_shift_V": 0.295, "largest_force_left_eV_per_angstrom": 0.402, "dopants": {"Ac": {"effective_coordination_number": 5.79, "oxygen_bond_angstrom": 2.496, "share_of_its_oxygens_on_Si": 0.85, "share_of_its_oxygens_on_Hf": 0.08}, "Ce": {"effective_coordination_number": 4.88, "oxygen_bond_angstrom": 2.234, "share_of_its_oxygens_on_Si": 0.46, "share_of_its_oxygens_on_Hf": 0.57}}, "Si_O_Si_bridges": 38, "oxygens_on_one_Si": 21, "O_O_bonds": 0}, "structure_from_the_learned_potentials": {"cell_angstrom": [10.5, 10.5, 30.0], "elements": "O O O O O O Si O Si Si Si O O O O O Si Si Si O O O O O O Si Si Si O O O Si O O O O Si O O O O Si O O O O Si Si O O Si Si O O Si O O O O O Si Si Si Si O O O Si O O O Si O O Hf O O Hf Hf Hf O O O Hf O O O O Hf O O O Hf O O Hf O O O O Hf O Hf O O Hf O O O O O O Hf Hf Hf O Hf Hf O O O Hf Hf O Hf O O O Hf O Hf O O O O O O O O Hf Hf O O Hf O Ce Ac O O O Ac O Ce O O O Ce O Ce Ce Ce O O O O O O", "tags": "01000110010010111010110110011101111010000110111101110000110000011010101022221112112112212212212122211122122221112211111112221112121121212122221111111111111111111111111", "positions_angstrom": [[2.609, 7.785, 8.514], [7.47, 5.284, 15.088], [5.663, 5.964, 8.731], [4.306, 8.141, 6.565], [8.296, 1.01, 6.402], [9.762, 6.122, 14.119], [4.57, 2.341, 13.999], [8.242, 5.737, 7.726], [5.286, 4.387, 8.664], [8.379, 5.341, 13.756], [10.488, 8.053, 6.679], [6.395, 3.799, 7.655], [6.276, 9.573, 16.154], [2.153, 3.563, 5.945], [5.325, 3.817, 10.133], [1.287, 9.701, 9.699], [1.794, 5.751, 11.238], [8.825, 5.439, 6.239], [1.275, 8.127, 9.352], [3.838, 4.085, 8.002], [4.077, 1.223, 9.705], [7.444, 6.015, 12.604], [0.274, 1.742, 6.235], [0.017, 2.164, 12.902], [5.604, 6.442, 16.43], [6.728, 1.001, 6.732], [0.624, 3.317, 6.48], [6.692, 1.056, 12.158], [8.035, 8.419, 12.235], [9.901, 0.246, 11.133], [6.477, 1.127, 8.36], [5.427, 0.459, 9.42], [2.143, 6.255, 15.104], [6.258, 0.228, 10.815], [4.903, 6.254, 13.72], [6.797, 8.0, 7.75], [0.539, 3.409, 9.616], [1.538, 8.068, 6.162], [9.853, 0.628, 8.43], [2.889, 5.972, 6.49], [6.051, 10.086, 6.308], [2.595, 7.76, 14.563], [1.136, 1.893, 9.858], [4.785, 4.361, 5.586], [3.055, 2.804, 13.567], [1.627, 4.534, 10.125], [4.27, 6.871, 12.378], [0.232, 0.448, 9.815], [9.567, 6.902, 5.941], [9.753, 3.499, 10.596], [0.128, 4.124, 17.841], [7.214, 7.262, 11.55], [9.976, 4.324, 5.91], [4.895, 9.647, 8.63], [7.15, 6.618, 8.543], [6.222, 2.207, 5.748], [9.559, 10.368, 15.919], [1.164, 7.134, 10.656], [7.487, 4.775, 5.476], [0.604, 3.731, 8.034], [3.409, 4.463, 6.468], [5.507, 8.925, 7.312], [6.265, 3.812, 6.034], [9.273, 2.832, 12.041], [3.821, 8.263, 15.533], [0.049, 7.833, 8.331], [1.265, 5.051, 12.58], [2.859, 7.511, 6.93], [7.252, 0.244, 13.41], [9.984, 9.557, 6.33], [0.22, 4.463, 16.219], [9.77, 0.587, 6.823], [8.838, 3.878, 22.51], [1.845, 9.128, 22.516], [7.088, 0.042, 22.995], [3.588, 1.482, 24.524], [3.7, 0.001, 20.782], [0.21, 0.838, 17.186], [5.342, 0.982, 19.874], [5.34, 2.629, 24.098], [8.28, 8.061, 15.259], [3.434, 5.89, 11.365], [3.594, 9.174, 24.475], [2.057, 9.429, 20.063], [4.025, 2.616, 19.678], [1.842, 6.407, 22.707], [7.091, 6.733, 24.519], [9.067, 1.805, 19.994], [7.09, 5.292, 22.994], [1.841, 3.879, 22.512], [5.397, 3.604, 14.482], [5.343, 3.876, 22.511], [3.59, 0.041, 22.998], [0.733, 7.704, 20.14], [8.84, 9.126, 22.513], [5.928, 4.37, 16.24], [0.092, 6.733, 24.521], [5.339, 1.155, 22.709], [7.091, 1.484, 24.52], [9.277, 4.446, 18.836], [8.87, 10.077, 20.338], [4.058, 5.937, 18.584], [8.839, 2.63, 24.095], [3.592, 3.924, 24.469], [6.516, 2.642, 20.173], [1.842, 7.878, 24.099], [1.841, 1.156, 22.708], [0.09, 1.484, 24.522], [3.592, 6.731, 24.52], [6.969, 0.772, 18.374], [6.463, 4.347, 18.291], [1.168, 8.539, 14.756], [0.09, 0.043, 22.998], [3.591, 5.292, 22.993], [7.808, 2.765, 18.488], [0.188, 5.174, 20.867], [5.277, 4.297, 19.998], [5.737, 0.98, 16.549], [4.406, 0.634, 18.022], [3.502, 7.836, 20.636], [9.298, 7.22, 17.627], [5.341, 7.879, 24.095], [1.84, 2.629, 24.097], [0.09, 9.174, 24.473], [9.702, 6.57, 19.523], [6.891, 10.356, 20.889], [3.573, 5.135, 20.901], [8.84, 1.153, 22.707], [2.402, 6.348, 19.744], [5.339, 9.127, 22.51], [4.259, 7.637, 17.461], [6.642, 5.674, 20.772], [5.341, 6.404, 22.705], [0.274, 10.428, 20.923], [7.088, 9.175, 24.47], [5.564, 7.549, 11.632], [7.09, 3.926, 24.471], [9.603, 10.078, 18.49], [0.088, 3.926, 24.468], [0.09, 5.294, 22.994], [8.841, 7.879, 24.098], [8.841, 6.406, 22.707], [7.036, 2.572, 16.54], [2.961, 2.159, 17.916], [5.65, 8.457, 18.635], [5.763, 7.764, 20.611], [3.478, 2.871, 11.02], [5.273, 1.863, 12.556], [8.32, 8.126, 19.903], [1.734, 0.444, 18.61], [9.486, 9.857, 13.347], [0.83, 5.735, 18.282], [8.097, 9.08, 17.234], [8.945, 3.956, 13.179], [4.35, 3.131, 16.895], [1.66, 1.93, 16.29], [0.108, 2.949, 20.714], [7.863, 2.121, 11.74], [0.134, 6.806, 15.906], [6.292, 7.6, 14.666], [1.105, 3.656, 14.24], [3.103, 7.873, 12.986], [4.576, 1.067, 14.962], [7.688, 6.905, 10.044], [2.527, 8.166, 18.364], [1.322, 3.317, 18.729], [9.727, 2.534, 17.5]]}, "structure_after_r2SCAN": {"cell_angstrom": [10.5, 10.5, 30.0], "elements": "O O O O O O Si O Si Si Si O O O O O Si Si Si O O O O O O Si Si Si O O O Si O O O O Si O O O O Si O O O O Si Si O O Si Si O O Si O O O O O Si Si Si Si O O O Si O O O Si O O Hf O O Hf Hf Hf O O O Hf O O O O Hf O O O Hf O O Hf O O O O Hf O Hf O O Hf O O O O O O Hf Hf Hf O Hf Hf O O O Hf Hf O Hf O O O Hf O Hf O O O O O O O O Hf Hf O O Hf O Ce Ac O O O Ac O Ce O O O Ce O Ce Ce Ce O O O O O O", "tags": "01000110010010111010110110011101111010000110111101110000110000011010101022221112112112212212212122211122122221112211111112221112121121212122221111111111111111111111111", "positions_angstrom": [[2.609, 7.785, 8.514], [7.411, 5.613, 14.911], [5.663, 5.964, 8.731], [4.306, 8.141, 6.565], [8.296, 1.01, 6.402], [9.462, 6.689, 13.738], [4.327, 2.775, 13.853], [8.242, 5.737, 7.726], [5.286, 4.387, 8.664], [8.24, 5.615, 13.546], [10.488, 8.053, 6.679], [6.395, 3.799, 7.655], [5.979, 10.074, 16.078], [2.153, 3.563, 5.945], [5.386, 3.805, 10.124], [1.289, 9.748, 9.685], [1.639, 5.831, 11.317], [8.825, 5.439, 6.239], [1.276, 8.167, 9.337], [3.838, 4.085, 8.002], [3.952, 1.301, 9.441], [7.328, 5.849, 12.233], [0.274, 1.742, 6.235], [-0.176, 2.218, 12.868], [5.586, 7.355, 16.078], [6.728, 1.001, 6.732], [0.624, 3.317, 6.48], [6.413, 1.196, 12.173], [7.547, 8.42, 12.401], [9.772, 0.207, 11.039], [6.477, 1.127, 8.36], [5.324, 0.532, 9.338], [2.102, 7.016, 15.078], [6.056, 0.408, 10.81], [4.905, 6.684, 13.732], [6.797, 8.0, 7.75], [0.361, 3.454, 9.624], [1.538, 8.068, 6.162], [9.853, 0.628, 8.43], [2.889, 5.972, 6.49], [6.051, 10.086, 6.308], [2.497, 8.385, 14.265], [0.992, 1.958, 9.919], [4.785, 4.361, 5.586], [2.807, 3.064, 13.301], [1.384, 4.591, 10.24], [4.168, 6.968, 12.324], [0.199, 0.461, 9.798], [9.567, 6.902, 5.941], [9.529, 3.518, 10.57], [-0.022, 4.843, 17.59], [7.001, 7.242, 11.445], [9.976, 4.324, 5.91], [4.895, 9.647, 8.63], [7.15, 6.618, 8.543], [6.222, 2.207, 5.748], [9.472, 10.958, 15.715], [1.122, 7.215, 10.663], [7.487, 4.775, 5.476], [0.604, 3.731, 8.034], [3.409, 4.463, 6.468], [5.507, 8.925, 7.312], [6.265, 3.812, 6.034], [9.103, 2.981, 12.078], [3.681, 9.113, 15.125], [0.049, 7.833, 8.331], [1.06, 5.308, 12.707], [2.859, 7.511, 6.93], [6.739, 0.231, 13.42], [9.984, 9.557, 6.33], [0.125, 5.12, 15.969], [9.77, 0.587, 6.823], [8.654, 4.739, 22.25], [1.661, 9.99, 22.257], [6.904, 0.904, 22.735], [3.404, 2.344, 24.264], [3.516, 0.898, 20.523], [-0.025, 1.526, 17.018], [5.206, 1.878, 19.666], [5.156, 3.491, 23.838], [8.108, 8.706, 15.102], [3.275, 5.863, 11.497], [3.409, 10.035, 24.215], [1.917, 10.282, 19.809], [3.854, 3.508, 19.378], [1.657, 7.268, 22.447], [6.907, 7.594, 24.26], [8.869, 2.645, 19.706], [6.906, 6.154, 22.734], [1.656, 4.74, 22.253], [5.094, 4.116, 14.171], [5.159, 4.737, 22.251], [3.405, 0.903, 22.739], [0.673, 8.495, 19.765], [8.656, 9.988, 22.254], [5.606, 5.209, 15.775], [-0.093, 7.594, 24.262], [5.154, 2.016, 22.45], [6.906, 2.345, 24.26], [9.12, 5.215, 18.511], [8.679, 10.842, 20.107], [4.214, 6.956, 18.363], [8.655, 3.491, 23.835], [3.407, 4.786, 24.209], [6.353, 3.563, 19.821], [1.658, 8.739, 23.84], [1.656, 2.018, 22.449], [-0.095, 2.346, 24.262], [3.408, 7.592, 24.26], [6.802, 1.587, 18.169], [6.259, 5.181, 17.838], [1.013, 9.082, 14.204], [-0.094, 0.905, 22.738], [3.406, 6.154, 22.734], [7.571, 3.599, 18.08], [-0.126, 5.945, 20.637], [5.116, 5.222, 19.58], [5.647, 1.554, 16.397], [4.251, 1.505, 17.818], [3.335, 8.728, 20.415], [9.328, 7.896, 17.332], [5.157, 8.74, 23.836], [1.656, 3.491, 23.838], [-0.095, 10.036, 24.213], [9.635, 7.34, 19.258], [6.738, 11.224, 20.646], [3.43, 6.054, 20.568], [8.656, 2.015, 22.447], [2.394, 7.259, 19.279], [5.154, 9.988, 22.251], [4.353, 8.622, 17.073], [6.457, 6.509, 20.488], [5.157, 7.266, 22.445], [0.081, 11.27, 20.651], [6.904, 10.037, 24.21], [5.367, 7.474, 11.355], [6.906, 4.788, 24.212], [9.344, 10.847, 18.255], [-0.097, 4.787, 24.209], [-0.094, 6.155, 22.735], [8.657, 8.74, 23.838], [8.657, 7.267, 22.448], [6.655, 3.277, 16.241], [2.821, 2.996, 17.668], [5.616, 9.371, 18.468], [5.507, 8.562, 20.37], [3.378, 2.97, 10.792], [5.066, 2.072, 12.532], [8.252, 8.872, 19.607], [1.557, 1.162, 18.318], [9.377, 10.13, 13.253], [0.796, 6.37, 18.075], [7.986, 9.572, 17.051], [8.967, 4.16, 13.23], [3.864, 4.252, 16.63], [1.43, 2.584, 15.972], [-0.194, 3.767, 20.493], [7.732, 2.15, 12.006], [-0.004, 7.319, 15.469], [6.096, 8.612, 14.21], [0.916, 3.732, 14.195], [3.098, 8.155, 12.742], [4.258, 1.68, 15.014], [7.695, 7.068, 9.999], [2.587, 9.006, 18.048], [1.038, 3.899, 18.483], [9.466, 3.247, 17.132]]}, "run_times": ["melt and quench of 2 cells with the learned potential PET-MAD, 64 runs (167 atoms): 2,176 to 5,663 s each on 4 vCPUs (AMD EPYC, Intel Xeon).", "r²SCAN relaxation, 126 runs (167 atoms): 623 to 8,731 s each on 16 vCPUs (AMD EPYC, Intel Xeon).", "HSE06 single point, 4 runs (167 atoms): 1,169 to 1,828 s each on 16 vCPUs (AMD EPYC, Intel Xeon).", "r²SCAN relaxation, with no result as it passed its time limit: 21,604 s on 16 vCPUs (Intel Xeon)."]}